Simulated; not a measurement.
{"formula": "CaMnGa4", "space_group": "Pmma", "property": "electric field gradients and quadrupole couplings", "method": {"name": "r²SCAN", "program": "dft", "known_error": "In our tests on 74 crystals, none a known magnet or with a U, 83 quadrupole couplings lay typically 10% from the measured ones, but small ones can be far off, and in four salts with nearly degenerate d orbitals Fe's Mössbauer splittings were mostly 1.6 to 3 times too large."}, "notes": ["The gradients are for atoms at rest. Vzz is the tensor's principal value of largest size. A coupling is the size of eQVzz/h, for the isotope's tabulated quadrupole moment Q (Stone, IAEA, INDC(NDS)-0833, 2021). A site's number counts its element's sites in the structure's order.", "The gradients are those of the magnetic state, whose order, uneven filling of the orbitals or slight distortion can give a site a gradient or an asymmetry that the structure's symmetry forbids. Where it makes a site's atoms differ, the largest is given. An NQR line leaves out the hyperfine field of that order, which would split it.", "The remaining notes are on the crystal's structure and ground state.", "r²SCAN can give a metal moments that are too large, or that the real one lacks, and can choose the wrong order."], "caution": "Some of these results are doubtful; see the notes after them.", "structure": {"cell": {"a": 7.8, "b": 3.995, "c": 6.997}, "sites": [["Ca", "2e", 0.25, 0, 0.3738], ["Mn", "2e", 0.25, 0, 0.8016], ["Ga", "2a", 0, 0, 0], ["Ga", "2f", 0.25, 0.5, 0.0479], ["Ga", "4j", 0.063, 0.5, 0.6864]], "relaxed_in": "r²SCAN", "starting_structure": "a calculated one from the Alexandria database"}, "values": {"sites": {"Ca": {"Vzz_1e21_V_per_m2": 0.96, "asymmetry": 0.06, "isotope": "43Ca", "quadrupole_coupling_size_MHz": 0.943, "highest_NQR_line_MHz": 0.202}, "Mn": {"Vzz_1e21_V_per_m2": 1.77, "asymmetry": 0.81, "isotope": "55Mn", "quadrupole_coupling_size_MHz": 14.1, "highest_NQR_line_MHz": 3.85}, "Ga1": {"Vzz_1e21_V_per_m2": -13.2, "asymmetry": 0.06, "Vzz_axis": "towards a neighbouring Mn", "isotope": "69Ga", "quadrupole_coupling_size_MHz": 54.6, "highest_NQR_line_MHz": 27.3}, "Ga2": {"Vzz_1e21_V_per_m2": 6.43, "asymmetry": 0.27, "Vzz_axis": "along a", "isotope": "69Ga", "quadrupole_coupling_size_MHz": 26.6, "highest_NQR_line_MHz": 13.4}, "Ga3": {"Vzz_1e21_V_per_m2": 6.07, "asymmetry": 0.84, "Vzz_axis": "at 89° to its shortest bond (to Mn)", "isotope": "69Ga", "quadrupole_coupling_size_MHz": 25.1, "highest_NQR_line_MHz": 13.9}}}, "ground_state": {"method": "r²SCAN", "program": "dft", "energy_above_hull_meV_per_atom": 118, "magnetic_order": "antiferromagnetic"}, "notes_on_the_results": {"notes": ["By Löwdin's projections, Ga1's p orbital along the axis of Vzz holds 0.85 electrons, and the two across it 0.64 each on average; Ga2's p orbital along the axis of Vzz holds 0.60 electrons, and the two across it 0.77 each on average; Ga3's p orbital along the axis of Vzz holds 0.66 electrons, and the two across it 0.79 each on average. These counts move charge from anions to cations, so they compare only between sites with like neighbours, and to about 0.03 electron. In our tests such counts followed large changes of a gradient, but not always those of about 10%.", "At Ca and Mn, a coarser mesh of k-points may change the gradient by up to a quarter, or by 0.04 × 10²¹ V/m² where it is small.", "Where the asymmetry is near 1, Vzz's sign and axis say little."]}, "run_times": {"this_property": ["r²SCAN single point with electric field gradients, 2 runs (24 atoms, spin-polarised): 50 s (200 k-points) and 83 s (432 k-points) on 16 vCPUs (AMD EPYC).", "r²SCAN single point (24 atoms, 192 k-points, spin-polarised): 73 s on 16 vCPUs (AMD EPYC).", "Together these used 55 vCPU-minutes."]}}